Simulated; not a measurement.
{"film": "amorphous In–Si oxide (In:Si = 14:1)", "defect": "an oxygen vacancy", "series": "Oxygen vacancies in amorphous In–Si oxide (In:Si = 14:1), from site to site", "method": "Plane-wave PAW DFT in our DFT code, at the one k-point (¼, ¼, ¼) and at the film's own fixed lattice. r²SCAN found the structures, with the middle of a smooth cutoff at 330 eV in the searches and then at 540 eV. HSE06, DD-PBE0 and HISS are single points at those structures, at 510 eV. DD-PBE0 has 1/ε∞ = 0.252 of exact exchange, by the film's calculated ε∞, and HISS is a double range-separated hybrid. An even number of electrons was relaxed without spin, and then tested for a lower magnetic state in r²SCAN, but in the hybrids only at saddles with a narrow gap. \"HSE06, relaxed\" is no single point, but has each structure converged again in HSE06. At each charge DFT relaxed starting structures about the site, and for a full shell that stayed there a learned potential proposed more. The lowest form at the site was taken, which needn't be the lowest in the cell. Where hops were searched, it then settled, step by step, into any lower minimum that it reaches with its electrons kept, either over less than 0.2 eV or, if that minimum is no hop away, by a way no higher than its lowest hop. Values are for the settled form unless they say otherwise. A vacancy lies at that O site of the perfect film which is left over when all O are matched to those by the least movement, so it can move while trapped electrons stay on some of the same metals. An ionised one often settles at another site, and its main level then includes that move. Annealing, which wasn't done, would let an ionised one find lower sites and the glass close up further about it, and so raise its levels. Where no other start held two electrons, some moved metals or an O by 1 to 3 Å to make room for them, and how fast such a form arises is unknown. A formation energy has the Fermi level at the conduction edge, counts O from ½O₂ and H from ½H₂ at rest, and has Kumagai and Oba's correction for a charge's images. A level (q/q′) is the Fermi level at which those charges tie. Levels are counted from the same method's conduction edge in the perfect cell, with its atoms at rest, so a negative one is in the gap and a positive one in the band. That edge is at Γ, from a 2×2×2 mesh. Electrons that spread over more than a quarter of the atoms are the band's, and give no value. Atoms' shares and charges, lengths and harmonic wavenumbers are r²SCAN's. A free energy adds the ideal gas and three modes for each atom that comes or goes, and no other change in the film's vibrations or edges. To see whether the glass itself had relaxed, each full shell's form was undone, with any missing O put back in the best of up to 25 holes. A form one hop away wasn't, and may include such a gain. It's the end of one of the lowest few hops, and others may end lower. A metal counts as bonded to O and to H within 2.65 and 2.45 Å for In and 2.15 and 1.95 Å for Si. A bond to O is broken or made if it passes that by 0.15 Å on both sides. Coordinates are in Å from the O, the vacant site, the H or the middle of two H.", "film's_making": "The film is modelled by 6 cubic and periodic cells of 152 atoms, with no surface and no hydrogen of their own. They're fully oxidised (In at +3, Si at +4), so no cation dopes them, and they have no carriers. A learned potential cooled each from a melt, at 30 K/ps from 1,900 to 700 K, at no pressure. Its cations began mixed at random, and cells so small can't show whether they would separate. 1 more of this film's cells was dropped for beginning to crystallise. r²SCAN relaxed the cells to zero pressure, though a cube keeps a shear stress, mostly of 1 to 2 GPa, and aged them: it put a vacancy (neutral, and +2) or a proton at each O, or a hydride beside each metal atom, relaxed, undid that and relaxed again, and kept forms that were over 0.04 eV lower with no O–O or metal–metal bond. A wider search can still find lower ones. A sputtered or ALD film isn't made so, and its structure may differ.", "known_errors": "A random sample of defects was repeated, across some tens of amorphous oxides of In or Sn with various other cations. At the same structures, 34 r²SCAN levels differed in VASP by 0.03 eV, and 70 formation energies by 0.05 (root mean squares; 2 and 4% of the gap). From each method's conduction edge, 136 levels lay on average 0.53 eV higher in r²SCAN than in the RPA with G₀W₀'s edge, and 0.38 higher in HSE06 (20 and 14% of G₀W₀'s gap). DD-PBE0's and HISS's differed from the RPA's by 2 and 4% of it (root mean squares), though their gaps are 19 and 23% wider. None of those was a one-electron level, or that of a hydroxyl's own search. The following tests are of the same methods in amorphous In–Ga–Zn oxides, and not in this film. At 34 sites r²SCAN's search was repeated with twice the effort and another seed. Of their 60 forms, 49 kept their energy within 0.05 eV. Seven came out lower, by up to 0.4 eV (about 30% of r²SCAN's gap), and four higher, by up to 0.75. Forms in five compositions were relaxed again in cells eight times as large, in r²SCAN at the lower cutoff and with no new search. Some bare vacancies then gave their electrons to the band, and fell by 0.4 to 1.5 eV (30% of r²SCAN's gap or more), so the small cell can hold forms that a film wouldn't. They were all three neutral ones whose filled level lay within 0.3 eV of the conduction edge, three of 13 from there to 0.7, and seven of nine at +1 within 0.6, but none of 13 deeper forms. With electrons kept at the defect, 39 levels moved by 0.05 eV (root mean square; 4% of that gap), and 81 formation energies by 0.06, but 20 others, in which more than five atoms move over 0.5 Å, by 0.18 (15%). Where the ionised vacancy barely stays at its site, how far it settles depends on the search. ", "lab_check": "Nothing that this method gives for defects in this film has been checked against measurements. Against six measured amorphous oxides with Sn or Mg, HSE06's gaps were on average 31% too narrow, and HISS's and DD-PBE0's 12 and 15% off (root mean squares). What follows is of the same method in oxides of In, Ga and Zn alone. We found no measured thermodynamic level or formation energy of this defect in an amorphous film, so those and their trends with composition are unchecked. In crystalline ZnO, each method makes the vacancy deep, with no stable +1 charge, as is observed. Its filled level's depth there was 32% (1.0 eV) less than its absorption peak's energy in HSE06, which misses our bar of 0.8 eV, and 9 to 11% less in DD-PBE0 and HISS. With no bar set, 53 neutral vacancies' filled levels in amorphous InGaZnO₄ were compared with the mean optical depths of states in two sorts of transistor, which were put down to vacancies only by comparison with DFT. On average HSE06's were 17 and 31% too shallow, DD-PBE0's 36 and 13% too deep, and HISS's within 15%. HSE06's gap of amorphous InGaZnO₄ is 21% under measured ones, and DD-PBE0's and HISS's are 8 to 9% over.", "cell": {"atoms": "In56 Si4 O92", "side_Å": 12.57, "film's_density_g/cm³": 6.66}, "site": "cell 3, site 77 (In3), an O that was chosen at random, apart from its cell's others", "that_O_in_the_perfect_film": {"its_metals_(and_how_many_O_each_has)": "In at 2.07 Å (5 O), In at 2.08 Å (6 O), In at 2.16 Å (5 O)", "Bader_charge_e": -1.28, "electron's_potential_energy_over_the_mean_at_O_eV": 0.39, "atoms_within_3.5_Å_xyz": "O 0.00 0.00 0.00; In 1.06 1.71 -0.46; In 0.62 -1.36 1.45; In -1.30 -0.11 -1.72; O -0.52 1.89 -1.98; O 0.69 -0.53 -2.69; O -1.17 -2.49 1.15; O 2.97 0.62 -0.04; O -0.86 -0.38 2.94; O 1.73 -2.60 0.03; In 0.63 -2.51 -1.76; O -2.15 2.13 0.85; O -1.63 -2.19 -1.87; O 2.11 -0.34 2.53; O -3.19 0.38 -0.98"}, "cell's_gap_eV": {"r²SCAN": 1.12, "HSE06": 2.11, "DD-PBE0": 2.82, "HISS": 3.08, "HSE06, relaxed": 2.18}, "calculated_static_permittivity_in_the_correction": 15.2, "charges": [{"charge": "+2", "starting_structures": "24, of which 14 went to another place or bonding", "has_settled_at_another_O_site": {"its_metals_(and_how_many_O_each_has)": "In at 2.10 Å (6 O), In at 2.19 Å (6 O), In at 2.22 Å (5 O), In at 2.49 Å (5 O)", "Bader_charge_e": -1.27, "electron's_potential_energy_over_the_mean_at_O_eV": -0.19}, "from_the_chosen_site_Å": 3.12, "film's_change": {"furthest_move": "O by 2.54 Å", "move_over_0.5_Å": "8 O", "bonds_broken": "6 In–O", "bonds_made": "8 In–O"}, "atoms_within_3.5_Å_xyz": "O 0.78 -0.44 -1.36; O 1.32 0.46 1.37; In -1.30 0.25 -1.64; In -0.89 1.26 1.55; In 2.19 1.01 -0.44; In -0.14 -2.42 -0.42; O -1.43 2.09 -0.26; O -0.60 -2.19 1.53; O -2.69 0.05 1.08; O -1.98 -1.76 -1.19; In 0.83 -1.42 2.84; O 1.19 3.19 0.09; O -0.95 -0.14 3.29", "formation_energy_eV": {"r²SCAN": 1.86, "HSE06": 2.13, "DD-PBE0": 2.78, "HISS": 3.48, "HSE06, relaxed": 2.19}, "of_which_the_images'_correction_in_r²SCAN_eV": 0.3, "a_lower_form_one_hop_away": {"hop": "the vacancy moves", "barrier_in_r²SCAN_eV": 0.3, "formation_energy_eV": {"r²SCAN": 0.98, "HSE06": 0.89, "DD-PBE0": 1.53, "HISS": 1.86, "HSE06, relaxed": 0.96}}, "formation_energy_at_the_chosen_site,_before_it_settles_eV": {"r²SCAN": 2.2, "HSE06": 2.31, "DD-PBE0": 2.96, "HISS": 3.56, "HSE06, relaxed": 2.34}}, {"charge": "+1", "starting_structures": "5, of which 4 gave electrons to the conduction band", "trapped_electrons": {"of_the_highest_filled_level": "In with 4 O has 23% (and gains 0.34 e), In with 4 O has 15% (and gains 0.29 e)", "closest_of_those_metals": "In–In at 3.26 Å, against 3.65 in the perfect film"}, "film's_change": {"furthest_move": "O by 1.10 Å", "move_over_0.5_Å": "7 O and 1 In", "bonds_broken": "8 In–O", "bonds_made": "4 In–O"}, "trapped_electrons'_Kohn–Sham_level_eV": {"r²SCAN": -0.42, "HSE06": -0.89, "DD-PBE0": -1.56, "HISS": -1.49}, "formation_energy_eV": {"r²SCAN": 3.25, "HSE06": 3.19, "DD-PBE0": 3.53, "HISS": 4.04}, "of_which_the_images'_correction_in_r²SCAN_eV": 0.12}, {"charge": "0", "starting_structures": "34, of which 4 gave electrons to the conduction band", "trapped_electrons": {"of_the_highest_filled_level": "In with 4 O has 22% (and gains 0.60 e), In with 4 O has 18% (and gains 0.54 e)", "closest_of_those_metals": "In–In at 2.85 Å, against 3.65 in the perfect film"}, "film's_change": {"furthest_move": "O by 1.01 Å", "move_over_0.5_Å": "7 O and 2 In", "bonds_broken": "7 In–O", "bonds_made": "5 In–O"}, "atoms_within_3.5_Å_xyz": "In 0.52 -0.90 1.14; In 0.76 1.51 -0.37; O -1.76 1.65 0.68; O 0.60 -0.50 -2.60; In -1.59 -0.04 -2.28; O -0.64 1.87 -2.04; O 1.69 -2.29 -0.06; O -1.02 -2.43 1.22; O -0.85 -0.32 2.91; In 0.47 -2.54 -1.70; O 3.07 0.59 0.02; O -1.69 -2.03 -1.77; O 1.95 -0.55 2.70", "trapped_electrons'_Kohn–Sham_level_eV": {"r²SCAN": -0.64, "HSE06": -1.19, "DD-PBE0": -1.86, "HISS": -1.76, "HSE06, relaxed": -1.34}, "formation_energy_eV": {"r²SCAN": 3.06, "HSE06": 2.81, "DD-PBE0": 2.83, "HISS": 3.29, "HSE06, relaxed": 2.77}}], "level_(+2/0)_from_the_conduction_edge_eV": {"r²SCAN": 0.6, "HSE06": 0.34, "DD-PBE0": 0.03, "HISS": -0.1, "HSE06, relaxed": 0.29}, "that_level_with_the_lower_forms_one_hop_away_eV": {"r²SCAN": 1.04, "HSE06": 0.96, "DD-PBE0": 0.65, "HISS": 0.72, "HSE06, relaxed": 0.9}, "stable_charge_at_the_conduction_edge,_before_any_hop": {"r²SCAN": "+2", "HSE06": "+2", "DD-PBE0": "+2", "HISS": "0", "HSE06, relaxed": "+2"}, "those_methods_agree_on_it": false, "levels_with_every_charge_at_the_chosen_site_eV": {"(+2/0)": {"r²SCAN": 0.43, "HSE06": 0.25, "DD-PBE0": -0.07, "HISS": -0.13, "HSE06, relaxed": 0.21}, "(+2/+1)": {"r²SCAN": 1.05, "HSE06": 0.88, "DD-PBE0": 0.57, "HISS": 0.48}, "(+1/0)": {"r²SCAN": -0.18, "HSE06": -0.38, "DD-PBE0": -0.7, "HISS": -0.75}}, "correlation_energy_U_there,_the_second_electron's_level_less_the_first's_eV": {"r²SCAN": -1.23, "HSE06": -1.26, "DD-PBE0": -1.26, "HISS": -1.23}, "notes": ["At charge +1, in relaxed HSE06, the electrons lie in the conduction band, so there is no value.", "At charge +1, in r²SCAN, the highest filled level lies over the conduction edge or within 0.6 eV of it, so in a larger cell the band may take its electrons.", "At charge +1, the program warns of gap_may_close in relaxed HSE06.", "At charge +1, relaxing in HSE06 led to another structure, with a move of 2.0 Å, so that has no value.", "In HISS, the other charge is the stable one after that hop.", "At charge +2, a plain relaxation, as the O left it, took the vacancy to another site, and lower than its form at the chosen site settled, so it settled from there instead."], "note_on_the_runs": "A run of rough relaxations has up to four, with the time of all and the steps of the longest.", "run_times": ["rough r²SCAN relaxations of a search, in our DFT code, 57 runs (151 to 152 atoms): 63 to 1,830 s each on 4 vCPUs (AMD EPYC, Intel Xeon).", "relaxations with a learned potential, and not DFT, 2 runs (151 atoms): 7 to 12 s each on one shared H100.", "r²SCAN relaxation and single point, in our DFT code, 5 runs (151 to 152 atoms): 205 to 1,046 s each on 8 vCPUs (AMD EPYC, Intel Xeon).", "single points in HSE06, DD-PBE0, HISS, with the search for lower states, in our DFT code, 4 runs (151 atoms): 35 to 127 s each on one H100.", "HSE06 relaxation and single point, in our DFT code, 4 runs (151 atoms): 19 to 56 s each on one H100.", "the molecule O₂ in each method, in our DFT code (2 atoms): 72 s on one H200.", "r²SCAN force constants by finite differences, in our DFT code (152 atoms): 216 s on 8 vCPUs (AMD EPYC).", "single points in HSE06, DD-PBE0, HISS, with the search for lower states, in our DFT code (152 atoms): 2,003 s on 16 vCPUs (Intel Xeon).", "HSE06 relaxation and single point, in our DFT code (152 atoms): 930 s on 16 vCPUs (Intel Xeon).", "single points in r²SCAN, HSE06, DD-PBE0, HISS, with the search for lower states, in our DFT code (152 atoms): 110 s on one H100.", "single points in HSE06, with the search for lower states, in our DFT code (152 atoms): 41 s on one H100."]}